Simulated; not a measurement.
{"formula": "LiZnPO4", "space_group": "Cc", "property": "relaxed structure and ground state", "method": {"name": "r²SCANh", "program": "dft", "in_general": "The crystal is relaxed with density functional theory in a plane-wave PAW code, using r²SCANh, a hybrid of r²SCAN with a tenth of exact exchange, with spin. DFT starts from a learned potential's guess (PET-MAD or PET-OMat) where that lies near the starting structure, and from the starting structure too where the guess goes far. A few collinear magnetic orders are tried wherever a moment survives, and the relaxation keeps the starting symmetry unless such an order lowers it. All this is at 0 K, for perfectly ordered crystals, without zero-point energy, spin–orbit coupling, a Hubbard U or long-range dispersion forces. Here r²SCAN relaxes each crystal first and searches its magnetic orders. r²SCANh then relaxes it again on a coarser k-mesh, and its energy is corrected to the usual mesh by the change that r²SCAN shows between the two. That leaves an error of about 2 meV per atom in an insulator, and up to 20 in a metal. Where both functionals give a crystal no moments and a gap of over 0.15 eV, and r²SCAN shows that the coarser mesh displaces its structure, that is corrected in the same way."}, "values": {"volume_Å3_per_atom": 11.88, "density_g_per_cm3": 3.34, "formation_energy_eV_per_atom": -2.366, "band_gap_eV": 5.98, "least_direct_gap_eV": 6.02, "magnetic_order": "none"}, "structure": {"cell": {"a": 17.208, "b": 9.717, "c": 17.056, "beta": 111.02}, "sites": [["Li", "4a", 0, 0.0326, 0], ["Li", "4a", 0.0273, 0.4379, 0.4981], ["Li", "4a", 0.0351, 0.32, 0.7477], ["Li", "4a", 0.0668, 0.2116, 0.2493], ["Li", "4a", 0.2463, 0.2855, 0.9983], ["Li", "4a", 0.2808, 0.1917, 0.4985], ["Li", "4a", 0.2856, 0.0707, 0.7484], ["Li", "4a", 0.3161, 0.4608, 0.2493], ["Zn", "4a", 0.1212, 0.2132, 0.6231], ["Zn", "4a", 0.1537, 0.3177, 0.1235], ["Zn", "4a", 0.1611, 0.4368, 0.3729], ["Zn", "4a", 0.187, 0.0339, 0.8724], ["Zn", "4a", 0.3718, 0.0361, 0.1227], ["Zn", "4a", 0.403, 0.4297, 0.6237], ["Zn", "4a", 0.4088, 0.3106, 0.8728], ["Zn", "4a", 0.4399, 0.2143, 0.3731], ["P", "4a", 0.1892, 0.032, 0.0607], ["P", "4a", 0.217, 0.4371, 0.562], ["P", "4a", 0.2199, 0.3118, 0.8099], ["P", "4a", 0.2504, 0.2162, 0.3115], ["P", "4a", 0.437, 0.2831, 0.0604], ["P", "4a", 0.4686, 0.1876, 0.5624], ["P", "4a", 0.4717, 0.0623, 0.8096], ["P", "4a", 0.4985, 0.4677, 0.3115], ["O", "4a", 0.0113, 0.1881, 0.8244], ["O", "4a", 0.0153, 0.2502, 0.6373], ["O", "4a", 0.0444, 0.4061, 0.0775], ["O", "4a", 0.0507, 0.3516, 0.3253], ["O", "4a", 0.0761, 0.029, 0.3003], ["O", "4a", 0.1124, 0.032, 0.5719], ["O", "4a", 0.1388, 0.3499, 0.5481], ["O", "4a", 0.1459, 0.4099, 0.7934], ["O", "4a", 0.1722, 0.2506, 0.235], ["O", "4a", 0.1748, 0.1875, 0.0465], ["O", "4a", 0.2011, 0.474, 0.983], ["O", "4a", 0.2068, 0.0307, 0.486], ["O", "4a", 0.2044, 0.2148, 0.7347], ["O", "4a", 0.2302, 0.2209, 0.887], ["O", "4a", 0.2344, 0.4655, 0.1374], ["O", "4a", 0.237, 0.28, 0.3884], ["O", "4a", 0.261, 0.0601, 0.3248], ["O", "4a", 0.2666, 0.0027, 0.1395], ["O", "4a", 0.293, 0.3439, 0.5774], ["O", "4a", 0.2992, 0.397, 0.8259], ["O", "4a", 0.3282, 0.2749, 0.2995], ["O", "4a", 0.3605, 0.2196, 0.0724], ["O", "4a", 0.3903, 0.1002, 0.5471], ["O", "4a", 0.397, 0.1589, 0.7935], ["O", "4a", 0.4207, 0.4999, 0.7342], ["O", "4a", 0.4248, 0.4392, 0.0476], ["O", "4a", 0.4512, 0.2232, 0.983], ["O", "4a", 0.4554, 0.035, 0.2345], ["O", "4a", 0.4554, 0.2803, 0.4855], ["O", "4a", 0.4843, 0.0275, 0.3878], ["O", "4a", 0.4828, 0.4697, 0.8874], ["O", "4a", 0.4846, 0.2827, 0.6387]], "relaxed_in": "r²SCANh", "starting_structure": "a measured one from the Crystallography Open Database", "before_relaxation": {"space_group": "Cc", "cell": {"a": 17.266, "b": 9.738, "c": 17.092, "beta": 111.03}, "sites": [["Li", "4a", 0, 0.031, 0], ["Li", "4a", 0.0293, 0.44, 0.4989], ["Li", "4a", 0.0356, 0.319, 0.7464], ["Li", "4a", 0.0679, 0.215, 0.2484], ["Li", "4a", 0.2471, 0.285, 0.9992], ["Li", "4a", 0.2838, 0.191, 0.4938], ["Li", "4a", 0.2854, 0.071, 0.7476], ["Li", "4a", 0.3157, 0.46, 0.2483], ["Zn", "4a", 0.1221, 0.2136, 0.6281], ["Zn", "4a", 0.1544, 0.3172, 0.1271], ["Zn", "4a", 0.1615, 0.4375, 0.3762], ["Zn", "4a", 0.187, 0.0344, 0.8756], ["Zn", "4a", 0.3726, 0.036, 0.1266], ["Zn", "4a", 0.4036, 0.4303, 0.6276], ["Zn", "4a", 0.4088, 0.3107, 0.8759], ["Zn", "4a", 0.4402, 0.2149, 0.3765], ["P", "4a", 0.1895, 0.0307, 0.0626], ["P", "4a", 0.2177, 0.4367, 0.5641], ["P", "4a", 0.2205, 0.3113, 0.8123], ["P", "4a", 0.2504, 0.2164, 0.3139], ["P", "4a", 0.4376, 0.283, 0.0622], ["P", "4a", 0.4686, 0.188, 0.5646], ["P", "4a", 0.4713, 0.0624, 0.8121], ["P", "4a", 0.4988, 0.4687, 0.3136], ["O", "4a", 0.0114, 0.1869, 0.8271], ["O", "4a", 0.0153, 0.2495, 0.6387], ["O", "4a", 0.0448, 0.4043, 0.0798], ["O", "4a", 0.0503, 0.352, 0.3279], ["O", "4a", 0.0768, 0.0291, 0.3028], ["O", "4a", 0.1136, 0.0322, 0.5742], ["O", "4a", 0.1401, 0.3489, 0.5498], ["O", "4a", 0.1464, 0.4101, 0.7956], ["O", "4a", 0.1727, 0.2503, 0.2373], ["O", "4a", 0.1744, 0.1859, 0.0493], ["O", "4a", 0.2001, 0.472, 0.9823], ["O", "4a", 0.2051, 0.033, 0.4848], ["O", "4a", 0.2047, 0.2149, 0.737], ["O", "4a", 0.2314, 0.217, 0.8909], ["O", "4a", 0.2351, 0.465, 0.1395], ["O", "4a", 0.2383, 0.283, 0.3922], ["O", "4a", 0.2611, 0.0607, 0.3275], ["O", "4a", 0.2669, 0.0009, 0.141], ["O", "4a", 0.2934, 0.3449, 0.5796], ["O", "4a", 0.2993, 0.397, 0.8293], ["O", "4a", 0.328, 0.2743, 0.3016], ["O", "4a", 0.361, 0.2195, 0.0747], ["O", "4a", 0.391, 0.1002, 0.5491], ["O", "4a", 0.3967, 0.1595, 0.7953], ["O", "4a", 0.4207, 0.4997, 0.7369], ["O", "4a", 0.4252, 0.4388, 0.0495], ["O", "4a", 0.453, 0.226, 0.9884], ["O", "4a", 0.4561, 0.0346, 0.237], ["O", "4a", 0.4561, 0.277, 0.4912], ["O", "4a", 0.4825, 0.024, 0.3884], ["O", "4a", 0.4821, 0.473, 0.888], ["O", "4a", 0.4835, 0.2826, 0.6402]]}}, "measured": ["The calculation began from the structure of COD 1529902 (Comptes Rendus Hebdomadaires des Seances de l'Academie des Sciences, Serie C, Sciences Chimiques (1966-) 309 199 1989)."], "notes_on_the_results": {"notes": ["Relaxed LiZnPO₄: space group Cc, 112 atoms in the primitive cell, 11.88 Å³ per atom, 3.34 g/cm³", "Neighbours: Li1, Li2, Li5, Li6 and Li8 have 4 O at 1.92 to 2.02 Å [LiO₄ tetrahedron, angles 99 to 129°]. Li3, Li4 and Li7 have 4 O at 1.91 to 1.99 Å [LiO₄ tetrahedron, angles 103 to 115°]. Zn1, Zn2, Zn3, Zn4, Zn5, Zn6, Zn7 and Zn8 have 4 O at 1.92 to 1.97 Å [ZnO₄ tetrahedron, angles 99 to 128°]. P1, P2, P3, P4, P5, P6, P7 and P8 have 4 O at 1.53 to 1.54 Å. O1, O2, O3, O4, O5, O6, O7, O8, O9, O10, O11, O12, O13, O14, O15, O16, O17, O18, O19, O20, O21, O22, O23, O24, O25, O26, O27, O28, O29, O30, O31 and O32 have 1 P at 1.53 to 1.54 Å, 1 Zn at 1.92 to 1.97 Å and 1 Li at 1.91 to 2.02 Å. The shortest Li–Zn distance is 3.06 Å.", "Formation energy: −2.366 eV per atom, from bcc Li (space group Im-3m), hcp Zn (space group P6_3/mmc), black P (space group Cmce; measured enthalpies usually start from red P or else from white P, which lies higher) and O₂ molecules.", "Magnetism: no moments.", "r²SCAN had relaxed the crystal to 11.95 Å³ per atom.", "Band gap (r²SCANh): 5.98 eV, indirect, from a point near k = (0, 0.43, 0) to Γ. At their nearest, the two edges' k-points lie 0.28 Å⁻¹ apart. The least direct gap is 6.02 eV, at Γ. On this structure r²SCAN's gap is 5.01 eV, and its least direct gap is 5.05 eV. Here k is in the reciprocal axes of the conventional cell."]}, "run_times": {"this_calculation": ["The learned potential PET-MAD, first guess at the structure, which DFT may not use (112 atoms): 46 s on 4 vCPUs (AMD EPYC).", "r²SCAN single point, 4 runs (112 atoms): from 10 s (3 k-points) to 94 s (15 k-points, spin-polarised) on 16 vCPUs, summing to 4.1 min.", "r²SCAN relaxation (112 atoms, 15 k-points, 4 steps): 2.3 min on 16 vCPUs (Intel Xeon).", "r²SCANh relaxation (112 atoms, 3 k-points, 5 steps): 89 s on 32 vCPUs (AMD EPYC).", "r²SCAN single point with band energies, 2 runs (112 atoms, 15 k-points): 65 s (bands at 13 k-points) and 4.2 min (bands at 33 k-points) on 16 vCPUs.", "r²SCANh single point with band energies (112 atoms, 3 k-points, bands at 1 k-point): 68 s on 32 vCPUs (AMD EPYC).", "Together these used 4.6 vCPU-hours."]}}